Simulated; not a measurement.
{"formula": "SbSeI", "space_group": "Pnma", "property": "the electronic and static permittivities, Born charges and optical vibrations at Γ", "method": {"name": "the dielectric response, starting from the crystal as relaxed in revPBE+D3", "program": "our DFT code", "run_in": "revPBE+D3", "as_run": ["Our DFT code calculated the response to a field and the vibrations at Γ by perturbation theory in revPBE+D3, for the relaxed crystal. The k-mesh may be coarse for the vibrations. It wasn't refined further, since a small error in their forces would change the static permittivity by under 4%."], "by_quantity": ["birefringence: revPBE+D3, of the electrons alone, at long wavelengths; in size", "refractive index: revPBE+D3, of the electrons alone, at long wavelengths"], "in_general": "Perturbation theory gives the electronic permittivity and, except in most magnets, the Born charges. Where it can't take the ground state's functional, another stands in. Harmonic vibrations give the ions' part. Against measurements, r²SCAN's electronic permittivity was typically 5% off (HSE06's 2%), at worst 31% high or 66% low, and the top frequency 3%. Across 120 crystals, r²SCAN's static permittivity was typically 4% off below 20, and 21% above. Our DFT code gives the electrons' response and force constants. A repeat uses VASP. Our own scripts take slopes where runs give only forces or Berry phases, impose symmetry and sum rules, find the modes, and apply Gonze and Lee's formulas.", "caveats": ["In our tests r²SCAN's ε∞ was 7% above measurement in GaAs, but 29% in Cu₂O, whose band edge has d states."]}, "notes": ["Our DFT code calculated the response to a field and the vibrations at Γ by perturbation theory in revPBE+D3, for the relaxed crystal. The k-mesh may be coarse for the vibrations. It wasn't refined further, since a small error in their forces would change the static permittivity by under 4%."], "caution": "Some of these results are doubtful; see the notes after them.", "structure": {"cell": {"a": 8.519, "b": 4.085, "c": 10.245}, "sites": [["Sb", "4c", 0.1299, 0.25, 0.1281], ["Se", "4c", 0.3317, 0.25, 0.4459], ["I", "4c", 0.012, 0.25, 0.6698]], "relaxed_in": "revPBE+D3", "starting_structure": "a measured one from the Crystallography Open Database"}, "values": {"electronic_permittivity": 12.54, "static_permittivity": 39.8, "refractive_index": 3.542, "birefringence": 0.758, "lowest_optical_vibration_at_Γ_in_cm⁻¹": 33, "highest_vibration_at_Γ_without_the_longitudinal_shift_in_cm⁻¹": 208, "highest_vibration_at_Γ_with_the_longitudinal_shift_in_cm⁻¹": 212}, "notes_on_the_results": {"notes": ["Electronic permittivity ε∞, with the ions held: 10.03 along a, 15.41 along b and 12.18 along c, with a mean of 12.54. Well below the gap and above the vibrations, the mean gives a refractive index of 3.542, and the birefringence is 0.758. In revPBE+D3, whose gaps are usually too narrow, the least direct gap is only 1.40 eV, so the index and the figures that follow from it may be too large. In our tests r²SCAN's ε∞ was 7% above measurement in GaAs, but 29% in Cu₂O, whose band edge has d states.", "Born charges in e, as means over directions: Sb +4.37 (principal values +2.36, +4.19 and +6.57), Se −1.89 (principal values −3.23, −1.77 and −0.67), I −2.48 (principal values −3.34, −3.09 and −1.03).", "Static permittivity, with the ions free and the cell held: 14.1 along a, 79.8 along b and 25.6 along c, with a mean of 39.8. Of the 27.3 that the ions add to the mean, 19.5 comes from the vibration at 60 cm⁻¹ (kinetic energy 50% I and 50% Sb). The lowest vibration that adds 0.1 or more is at 37 cm⁻¹ (49% I, 31% Sb and 20% Se), and adds 0.26. The polar vibrations' mean frequency, weighted by what each adds and taken over inverse squares, is 63 cm⁻¹.", "Optical vibrations at Γ, without the longitudinal shift, run from 33 to 208 cm⁻¹, and number 33. The lowest one's kinetic energy is 63% Sb, 22% Se and 15% I, and the highest one's 71% Se and 29% Sb. With the field that a long polar wave brings, the highest frequency in any direction is 212 cm⁻¹, and that vibration's kinetic energy is 58% Se and 42% Sb."], "on_the_method": {"caveats": ["In revPBE+D3, whose gaps are usually too narrow, the least direct gap is only 1.40 eV, so the index and the figures that follow from it may be too large."]}}, "run_times": {"this_calculation": ["Our DFT code, revPBE+D3 DFPT Γ-point phonons, permittivity and Born charges with their ground state (12 atoms, 72 k-points, further k-points of its own for the field's response): 59 s on 16 vCPUs (AMD EPYC)."]}}